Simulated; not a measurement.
{"formula": "YPt2Zn5", "space_group": "Immm", "property": "orbital make-up of the electronic states", "method": {"name": "r²SCAN, with Löwdin's projections of the states", "program": "our DFT code", "known_error": "In our tests on 61 crystals, our DFT code and VASP agreed within 0.05 eV on a centre and 1 point on a share nine times in ten, but another choice of orbitals often changes a share by 10 to 60% of itself, and typically moves a centre by 0.1 eV, or by 0.3 for an early metal's d and 0.7 for a metal's p."}, "notes": ["Our DFT code projects the states on free atoms' orbitals, made orthogonal by Löwdin's method, and our own script averages over energy, so counts and shares are approximate.", "A shell's centre is the mean energy of the middle 80% of its filled states, over all its element's atoms, and its marks are the means around their 10% and 90% points. Its count includes its share of the bonds, so a formally empty shell has one too.", "In our tests against measurement (in arXiv:1505.05245 and arXiv:2007.11150), r²SCAN put the d states of Zn and Cd 1.6 to 3.2 eV too high.", "Energies are from the Fermi level, and states are counted down to −12 eV, or −17 for Y 4d and Zn 3d. A shell may have gaps between its marks, so its centre is a mean and needn't be a level. Weight in a distant band can pull a mark far out, and the centre too.", "Densities of states are of both spins, and are converged to about 5%, except beside narrow peaks and in dips. Those at the Fermi level are averaged over about 0.1 eV, so beside a steep edge they take in its tail.", "The d shell of Y is wide enough to take in part of the neighbours' states, so its weight in the filled states and at the Fermi level can be too high.", "These states are calculated without spin–orbit coupling, which would split Pt 5d."], "caution": "Some of these results are doubtful; see the notes after them.", "values": {"filled_shells": {"Y 4d": {"electrons_per_atom": 2.3, "centre_eV": -2.51, "lower_mark_eV": -6.0, "upper_mark_eV": -0.3}, "Pt 5d": {"electrons_per_atom": 9.3, "centre_eV": -3.52, "lower_mark_eV": -5.6, "upper_mark_eV": -2.2}, "Zn 3d": {"electrons_per_atom": 10.0, "centre_eV": -7.43, "lower_mark_eV": -8.0, "upper_mark_eV": -6.8}}, "states_at_the_fermi_level_per_eV_per_atom": 0.35, "mean_states_per_eV_per_atom_in_ranges_from_the_fermi_level": {"−1.5 to 0 eV": 0.35, "−0.3 to 0 eV": 0.37, "0 to 0.3 eV": 0.36, "0 to 1.5 eV": 0.35}, "shares_at_the_fermi_level_percent": {"Y 4d": 23, "Pt 5d": 13, "Zn 3d": 1, "the rest": 63}, "states_at_the_fermi_level_per_eV_per_atom_of_its_element": {"Y 4d": 0.63, "Pt 5d": 0.18, "Zn 3d": 0.007}}, "structure": {"cell": {"a": 3.783, "b": 7.479, "c": 9.692}, "sites": [["Y", "2a", 0, 0, 0], ["Pt", "4j", 0.5, 0, 0.238], ["Zn", "2d", 0.5, 0, 0.5], ["Zn", "8l", 0, 0.1869, 0.3574]], "relaxed_in": "r²SCAN", "starting_structure": "a calculated one from the Alexandria database"}, "ground_state": {"method": "r²SCAN", "program": "our DFT code", "energy_above_hull_meV_per_atom": 62, "magnetic_order": "none"}, "notes_on_the_results": {"notes": ["Within 1.5 eV of the Fermi level the density of states, per eV and atom and averaged over about 0.1 eV, is highest (0.41) at −0.60 eV. Within 1.5 eV of the Fermi level it is lowest (0.30) at −1.35 eV.", "The rest of the states lies in shells that aren't named, such as most elements' outer s, or in no orbital, as between the atoms. At the Fermi level it is so large that the named shells are a poor description. Most metals' empty p shells aren't projected on, so their neighbours' counts and shares take in part of that weight."]}, "run_times": {"this_property": ["Our DFT code, r²SCAN single point with density of states (8 atoms, 11×11×11 k-mesh, 19×19×19 k-mesh for the density of states): 52 s on 16 vCPUs (AMD EPYC)."]}}